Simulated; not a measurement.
{"formula": "LiFePO4", "space_group": "Pnma", "property": "a calculation that gave no result", "of": {"calculation": "magnetocrystalline anisotropy", "settings": {"functional": "r2SCAN", "self-consistent": false}}, "method": {"name": "magnetocrystalline anisotropy, for the crystal as relaxed in r²SCAN+U (U = 2.5 eV on Fe)", "program": "dft"}, "notes": ["The remaining notes are on the crystal's structure and ground state.", "In our tests on oxides, the gap in r²SCAN with a U missed measured ones by 0.5 eV on average, and was about as often too wide as too narrow.", "r²SCAN+U can choose the wrong magnetic order, or give one to a crystal that really has none."], "caution": "The crystal's structure or ground state is in some doubt; see the notes after the results.", "structure": {"cell": {"a": 10.16, "b": 6.158, "c": 4.757}, "sites": [["Li", "4c", 0.2127, 0.25, 0.493], ["Fe", "4a", 0, 0, 0], ["P", "4c", 0.4021, 0.25, 0.9228], ["O", "4c", 0.0449, 0.25, 0.71], ["O", "4c", 0.4111, 0.25, 0.2483], ["O", "8d", 0.1625, 0.5447, 0.3045]], "relaxed_in": "r²SCAN+U (U = 2.5 eV on Fe)", "starting_structure": "a calculated one from the Materials Project"}, "ground_state": {"method": "r²SCAN+U", "program": "dft", "energy_above_hull_meV_per_atom": 65, "magnetic_order": "antiferromagnetic"}, "notes_on_the_results": {"notes": ["The anisotropy is not settled, since the spins' response to spin–orbit coupling comes out unstable. An unstable response may be the method's fault, or the calculated collinear order may be no minimum.", "The remaining notes are on the crystal's structure and ground state.", "The crystal lies 65 meV per atom above another structure of this formula, a measured one (COD 4001845) in space group Pnma too but with its atoms arranged differently.", "In rougher runs, whose k-points may differ, another magnetic order lies only 1.6 meV per Fe above the one that is given, and has a gap in r²SCAN+U that is about 0.5 eV narrower."]}, "run_times": {"this_calculation": ["r²SCAN single point with force-theorem magnetic anisotropy, stopped by an error, 3 runs (28 atoms, 32 k-points, spin-polarised): 45 to 78 s each on 16 vCPUs (AMD EPYC), summing to 2.8 min."]}}